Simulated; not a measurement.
{"formula": "KNaLaBiO5", "space_group": "P4/nmm", "property": "orbital make-up of the electronic states", "method": {"name": "r²SCAN, with Löwdin's projections of the states", "program": "our DFT code", "known_error": "In our tests on 61 crystals, our DFT code and VASP agreed within 0.05 eV on a centre and 1 point on a share nine times in ten, but another choice of orbitals often changes a share by 10 to 60% of itself, and typically moves a centre by 0.1 eV, or by 0.3 for an early metal's d and 0.7 for a metal's p."}, "notes": ["Our DFT code projects the states on free atoms' orbitals, made orthogonal by Löwdin's method, and our own script averages over energy, so counts and shares are approximate.", "A shell's centre is the mean energy of the middle 80% of its filled states, over all its element's atoms, and its marks are the means around their 10% and 90% points. Its count includes its share of the bonds, so a formally empty shell has one too.", "What a shell has below the lowest energy that is counted, as in the 2s bands of N, O and F, is left out, so its count can be short.", "Energies are from the valence-band top, and states are counted down to −12 eV, or −17 for K 3p and Bi 6s. A shell may have gaps between its marks, so its centre is a mean and needn't be a level. Weight in a distant band can pull a mark far out, and the centre too.", "The shares of the highest filled and the lowest empty state are means over any states that are degenerate with them. Those within 0.3 eV can differ, since a flatter band nearby can outweigh that state.", "The rest of the states lies in shells that aren't named, such as most elements' outer s, or in no orbital, as between the atoms. Most metals' empty p shells aren't projected on, so their neighbours' counts and shares take in part of that weight.", "The d shell of La is wide enough to take in part of the neighbours' states, so its weight in the filled states can be too high.", "The f shell of La is empty in the free atom, so its count is mixed in from other states, and its weight in the filled states depends much on the projection.", "These states are calculated without spin–orbit coupling, which would split Bi 6p.", "The remaining notes are on the crystal's structure and ground state.", "The gap in r²SCAN is typically 20 to 30% too narrow, by our tests."], "structure": {"origin_choice": 2, "cell": {"a": 5.907, "c": 8.545}, "sites": [["K", "2a", 0.75, 0.25, 0], ["Na", "2c", 0.25, 0.25, 0.2364], ["La", "2b", 0.75, 0.25, 0.5], ["Bi", "2c", 0.25, 0.25, 0.7432], ["O", "2c", 0.25, 0.25, 0.9763], ["O", "8j", 0.0127, 0.0127, 0.6711]], "relaxed_in": "r²SCAN", "starting_structure": "a calculated one from the Open Quantum Materials Database"}, "values": {"filled_shells": {"K 3p": {"electrons_per_atom": 6.0, "centre_eV": -12.25, "lower_mark_eV": -12.3, "upper_mark_eV": -12.2}, "La 5d": {"electrons_per_atom": 1.1, "centre_eV": -1.9, "lower_mark_eV": -3.4, "upper_mark_eV": -0.7}, "La 4f": {"electrons_per_atom": 0.2, "centre_eV": -0.81, "lower_mark_eV": -2.8, "upper_mark_eV": -0.2}, "Bi 6s": {"electrons_per_atom": 1.0, "centre_eV": -7.96, "lower_mark_eV": -8.7, "upper_mark_eV": -7.9}, "Bi 6p": {"electrons_per_atom": 1.2, "centre_eV": -3.18, "lower_mark_eV": -3.5, "upper_mark_eV": -2.4}, "O 2p": {"electrons_per_atom": 5.0, "centre_eV": -1.22, "lower_mark_eV": -3.3, "upper_mark_eV": -0.3}}, "shares_within_0.3_eV_of_the_valence_band_top_percent": {"O 2p": 94, "La 4f": 2, "La 5d": 1, "the rest": 3}, "shares_within_0.3_eV_of_the_conduction_band_bottom_percent": {"O 2p": 43, "Bi 6s": 18, "La 5d": 4, "La 4f": 2, "the rest": 33}, "shares_of_the_highest_filled_state_percent": {"O 2p": 95, "La 4f": 2, "La 5d": 1, "the rest": 3}, "shares_of_the_lowest_empty_state_percent": {"O 2p": 39, "Bi 6s": 16, "La 5d": 4, "La 4f": 2, "Bi 6p": 1, "the rest": 38}}, "ground_state": {"method": "r²SCAN", "program": "our DFT code", "energy_above_hull_meV_per_atom": 22, "magnetic_order": "none"}, "notes_on_the_results": {"notes": ["The highest energy at which K 3p holds most of the states is −12.16 eV, and the next band begins 4.00 eV above that."]}, "run_times": {"this_property": ["Our DFT code, r²SCAN single point with density of states (18 atoms, 75 k-points, 700-point k-mesh for the density of states): 9 s on 16 vCPUs (AMD EPYC)."]}}